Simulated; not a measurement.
{"formula": "La4PdIn", "space_group": "C2/c", "property": "Bader charges", "method": {"name": "r²SCAN, with Bader's analysis of the density", "program": "our DFT code", "known_error": "In our tests on over 100 crystals, our DFT code's and VASP's mean charges of an element differed by 0.01 e in the median, and by about 0.3 e at most, in perchlorates, where our DFT code's match a calculation with all the electrons."}, "notes": ["Sites are numbered by element in the order of the structure's list, and are given only where an element's atoms differ by 0.05 e or more.", "A Bader charge is not an oxidation state: in a salt it's usually smaller, and in an alloy it also counts how the atoms share the space.", "Our own script averages the atoms' charges, and gives any maximum of the density on a bond between two like atoms of a non-metal or metalloid to those atoms.", "Electrons between the atoms, as in an electride, count as an atom's unless the density has a maximum there."], "caution": "The crystal's structure or ground state is in some doubt; see the notes after the results.", "structure": {"cell": {"a": 8.985, "b": 14.783, "c": 6.137, "beta": 113.65}, "sites": [["La", "8f", 0.1145, 0.1942, 0.0732], ["La", "8f", 0.2201, 0.4243, 0.3525], ["Pd", "4e", 0, 0.9973, 0.25], ["In", "4e", 0, 0.6154, 0.25]], "relaxed_in": "r²SCAN", "starting_structure": "a calculated one from the Alexandria database"}, "values": {"mean_charges_e": {"La": 0.77, "Pd": -1.41, "In": -1.68}, "charges_of_unlike_sites_e": {"La1": 0.59, "La2": 0.95}, "mean_basin_volumes_Å3": {"La": 30.1, "Pd": 27.0, "In": 39.4}}, "ground_state": {"method": "r²SCAN", "program": "our DFT code", "energy_above_hull_meV_per_atom": 61, "magnetic_order": "none"}, "notes_on_the_results": {"notes": ["The remaining notes are on the crystal's structure and ground state.", "Another structure of this formula, one from Alexandria in space group F-43m, lies 45 meV per atom below the crystal."]}, "run_times": {"this_property": ["Our DFT code, r²SCAN single point with Bader charges (12 atoms, 288 k-points): 41 s on 16 vCPUs (Intel Xeon)."]}}